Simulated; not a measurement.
{"formula": "CsNa2Sb", "space_group": "Pmmn", "property": "refractive index and optical absorption", "method": {"name": "r²SCAN+rVV10 by independent particles, moved to HSE06's gap, without excitons, local fields, phonons or spin–orbit coupling", "program": "our DFT code", "known_error": "In our tests on 54 crystals with direct gaps over 1.2 eV, it missed the refractive index measured below the gap by 3% on average, while Abbe numbers were about a quarter too high, and absorption near the edge was often only half the measured."}, "notes": ["If p, d or f levels of Sb form a band edge, spin–orbit coupling mixes them, which can shrink the spread between polarisations.", "The onsets share the error of HSE06's gap. In our tests on 150 semiconductors to which it gave 1 to 4 eV, HSE06 missed the measured gap by 0.3 eV on average, and was up to about 1 eV too narrow in ionic ones.", "The remaining notes are on the crystal's structure and ground state.", "Without spin–orbit coupling, a narrow gap in r²SCAN+rVV10 of a compound of Sb, Te, Hg or Tl can be too wide as well as too narrow."], "caution": "Some of these results are doubtful; see the notes after them.", "structure": {"origin_choice": 2, "cell": {"a": 5.37, "b": 7.629, "c": 7.425}, "sites": [["Cs", "2a", 0.25, 0.25, 0.0953], ["Na", "4e", 0.25, 0.0395, 0.6104], ["Sb", "2b", 0.25, 0.75, 0.3079]], "relaxed_in": "r²SCAN+rVV10", "starting_structure": "a calculated one, made by putting other elements into a structure from the Materials Project or the Crystallography Open Database and relaxing it with the learned potential PET-OMat"}, "values": {"refractive_index_at_long_wavelengths": 2.6, "electronic_permittivity": 6.74, "refractive_index_at_589_nm": 3.22, "refractive_index_at_589_nm_by_polarisation": {"along a": 3.15, "along b": 3.05, "along c": 3.45}, "birefringence_at_long_wavelengths": 0.126, "birefringence_at_589_nm": 0.395, "abbe_number": null, "onset_of_direct_absorption_at_1_per_μm_eV": 1.27, "onset_above_band_gap_eV": 0.26, "onset_of_direct_absorption_at_10_per_μm_eV": 2.1, "direct_absorption_at_589_nm_per_μm": 10, "efficiency_of_an_ideal_solar_cell_0.5_μm_thick_by_direct_absorption_percent": 26.8}, "ground_state": {"method": "r²SCAN+rVV10", "program": "our DFT code", "energy_above_hull_meV_per_atom": 5, "magnetic_order": "none"}, "notes_on_the_results": {"notes": ["Every transition is moved up by 0.14 eV, which makes the least direct gap 1.02 eV, as in HSE06. That is also its band gap, to within 0.02 eV.", "The transition across r²SCAN+rVV10's least direct gap, at Γ, is allowed: its Kane energy 2|p|²/m is 1.46 eV, as a mean over polarisations (4.4 along a, 0.00 along b and 0.00 along c).", "Some polarisation reaches 1 per μm at 1.05 eV, and at 1.35 eV all of them do, a spread of 0.30 eV. By axis, it is first reached at 1.05 eV along a, 1.35 eV along b and 1.30 eV along c.", "Up to 8 eV, the mean ε₂, smoothed by 0.1 eV, has a peak of 11 at 3.0 eV.", "Light of 589 nm lies above the direct gap, so the index there is the real part of a complex one, which we haven't tested and which can change fast with the wavelength. The mean index rises by 0.5056 from 656 to 486 nm, for an Abbe number of 4.4, which doesn't count, since the crystal absorbs at or near those wavelengths.", "Sunlight (AM1.5G) offers 47.6 mA/cm² above the band gap of 1.01 eV, of which a film 500 nm thick on a mirror, with no reflection at its front, absorbs 40.7. With only the radiative loss of a perfect absorber with that gap, a film's efficiency would be 26.8%.", "Spin–orbit coupling, which is left out, narrows the least direct gap by 0.10 eV, and may move the onsets by as much.", "The remaining notes are on the crystal's structure and ground state.", "An estimate puts this formula's other structure higher. It rests on a stored DFT result in VASP's r²SCAN+rVV10, shifted by a fit to the scale of our DFT code's r²SCAN+rVV10. Only the shift depends on a structure that a learned potential relaxed."]}, "run_times": {"this_property": ["Our DFT code, HSE06 single point with band energies (8 atoms, 54 k-points, bands at 6 k-points): 12 s on 16 vCPUs (AMD EPYC).", "Our DFT code, r²SCAN+rVV10 single point with independent-particle optics (8 atoms, 120 k-points, 60-point k-mesh for the optics, 94 bands, k·p interpolation between the k-points): 38 s on 4 vCPUs (AMD EPYC).", "Our DFT code, r²SCAN+rVV10 single point with independent-particle optics (8 atoms, 120 k-points, 1 k-point for the optics, 15 empty bands): 20 s on 4 vCPUs (AMD EPYC).", "Together these used 7.1 vCPU-minutes."]}}